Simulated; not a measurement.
{"formula": "SrHfS3", "space_group": "Pnma", "property": "electric field gradients and quadrupole couplings", "method": {"name": "r²SCAN", "program": "dft", "known_error": "In our tests on 74 crystals, 83 quadrupole couplings of various elements lay typically 10% from the measured ones, and within 25% four times in five, though small ones can be far off."}, "notes": ["The gradients are for atoms at rest. Vzz is the tensor's principal value of largest size. A coupling is the size of eQVzz/h, for the isotope's tabulated quadrupole moment Q (Stone, IAEA, INDC(NDS)-0833, 2021). A site's number counts its element's sites in the structure's order.", "Spin–orbit coupling is left out, which can move the gradients at and beside Hf. In our tests it moved some heavy elements' by next to nothing, and Bi's in Bi₂Se₃ by over half.", "The remaining notes are on the crystal's structure and ground state.", "A crystal with this formula and space group has been made, but this one began from another, predicted structure, and needn't have the same arrangement of atoms."], "caution": "Some of these results are doubtful; see the notes after them.", "structure": {"cell": {"a": 8.609, "b": 3.805, "c": 13.92}, "sites": [["Sr", "4c", 0.0616, 0.25, 0.1795], ["Hf", "4c", 0.3287, 0.25, 0.944], ["S", "4c", 0.2104, 0.25, 0.7853], ["S", "4c", 0.3354, 0.25, 0.5134], ["S", "4c", 0.4855, 0.25, 0.1048]], "relaxed_in": "r²SCAN", "starting_structure": "a calculated one from the Open Quantum Materials Database"}, "values": {"sites": {"Sr": {"Vzz_1e21_V_per_m2": 1.77, "asymmetry": 0.29, "isotope": "87Sr", "quadrupole_coupling_size_MHz": 13.0, "highest_NQR_line_MHz": 2.16}, "Hf": {"Vzz_1e21_V_per_m2": -11.0, "asymmetry": 0.74, "isotope": "177Hf", "quadrupole_coupling_size_MHz": 894, "highest_NQR_line_MHz": 180}, "S1": {"Vzz_1e21_V_per_m2": 3.19, "asymmetry": 0.1, "Vzz_axis": "at 87° to its shortest bond (to Hf)", "isotope": "33S", "quadrupole_coupling_size_MHz": 5.35, "highest_NQR_line_MHz": 2.68}, "S2": {"Vzz_1e21_V_per_m2": -2.75, "asymmetry": 0.89, "Vzz_axis": "at 73° to its shortest bond (to Hf)", "isotope": "33S", "quadrupole_coupling_size_MHz": 4.62, "highest_NQR_line_MHz": 2.6}, "S3": {"Vzz_1e21_V_per_m2": 1.3, "asymmetry": 0.25, "Vzz_axis": "along b", "isotope": "33S", "quadrupole_coupling_size_MHz": 2.18, "highest_NQR_line_MHz": 1.1}}}, "ground_state": {"method": "r²SCAN", "program": "dft", "energy_above_hull_meV_per_atom": 0, "magnetic_order": "none"}, "notes_on_the_results": {"notes": ["By Löwdin's projections, S1's p orbital along the axis of Vzz holds 1.56 electrons, and the two across it 1.60 each on average; S2's p orbital along the axis of Vzz holds 1.62 electrons, and the two across it 1.56 each on average; S3's p orbital along the axis of Vzz holds 1.55 electrons, and the two across it 1.58 each on average. These counts move charge from anions to cations, so they compare only between sites with like neighbours, and to about 0.03 electron. In our tests an imbalance of under 0.2 electron followed the gradient poorly.", "Where the asymmetry is near 1, Vzz's sign and axis say little.", "The remaining notes are on the crystal's structure and ground state.", "At its size, the gap in r²SCAN is typically 20 to 40% too narrow, by our tests, and can be under half the real one."]}, "run_times": {"this_property": ["r²SCAN single point with electric field gradients (20 atoms, 84 k-points): 23 s on 4 vCPUs (AMD EPYC).", "r²SCAN single point (20 atoms, 84 k-points): 34 s on 4 vCPUs (AMD EPYC).", "Together these used 3.8 vCPU-minutes."]}}